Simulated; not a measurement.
{"material": "P6/mmm NbAu₂(10-10) on P6/mmm MgB₂(0001)", "family": "joints between two conductors", "design": {"substrate": "MgB2", "film": "NbAu2", "fit": 1}, "method": "One abrupt interface between two stoichiometric slabs in vacuum, at 0 K, with the film strained to the substrate. Indices are on the axes of each space group's standard setting. Each crystal was relaxed beforehand in r²SCAN+rVV10 in VASP. The learned potential PET-MAD ranked its faces and endings, and with D3 chose the arrangement, and but for magnetic metals and some other magnets set the film's thinning and inner displacements and each slab's far face, which DFT holds as they are. r²SCAN+rVV10 in our DFT code (PAW, 480 eV, dipole correction) relaxed up to 6 Å on each side of the interface, and the same atoms of each slab alone, for up to three pairs of endings. The values are those of the pair with the highest work of separation less the cost of its two cuts, which is the potential's less what the bare slabs gain in DFT.", "check_against_measurements": {"summary": "The works were compared with published values for 30 pairs. The 6 pairs of solid elements, whose values rest on estimated surface energies, were 0.27 J/m² off (root mean square), but the 24 of a metal on a carbide, nitride or boride, mostly measured as liquid drops and then raised by 28% (the median by which the solid metals' calculated surface energies exceed their liquids' measured surface tensions), were 1.3 J/m² too high on average, and their differences hardly beat predicting none (1.15 against 1.26 J/m²). The work functions of 41 faces, nearly all of elements, were 0.31 eV off, and 0.11 eV too low on average. Works between other compounds, and the distance, are unchecked. About a fifth of the library was added after this comparison: most of its magnets, ordered alloys and semimetals, every crystal of over 24 atoms, and those with Pr, Nd or a noble gas.", "properties": {"work of separation": {"bar": "missed, with an error in a change of 1.18 J/m², against a bar of 0.45 and 1.44 for predicting no change", "least_change_taken_as_resolved": "1.45 J/m²"}, "contact potential": {"bar": "missed, with an error in a change of 0.41 eV, against a bar of 0.30 and 0.82 for predicting no change", "least_change_taken_as_resolved": "0.45 eV"}}}, "warnings": ["Nothing tests how far the two crystals would react in time, or whether this interface could be grown. Other faces, endings or oxygen contents can give very different values."], "caution": "Some of these results are doubtful; see the notes after them.", "substrate": {"formula": "MgB2", "space_group": "P6/mmm", "lattice_lengths_A": [3.068, 3.068, 3.491], "face": "(0001)", "cells_in_the_ending": 1, "outer_planes_before_relaxing": "B₂, Mg at 1.7 Å", "on_the_relaxed_bare_face": "each element's outermost atom lies at a depth of 0.0 Å for B and 1.7 Å for Mg", "bare_work_function_eV": 5.98}, "film": {"formula": "NbAu2", "space_group": "P6/mmm", "lattice_lengths_A": [4.65, 4.65, 2.733], "face": "(10-10)", "cells_in_the_ending": 1, "outer_planes_before_relaxing": "Nb, Au at 1.3 Å, Au at 2.7 Å", "on_the_relaxed_bare_face": "each element's outermost atom lies at a depth of 0.0 Å for Au and 0.8 Å for Nb", "note": "The lattice lengths are the unstrained crystal's, and the bare levels the strained film's.", "bare_work_function_eV": 4.9}, "fit": "2 cells of NbAu₂(10-10) on 3 of MgB₂(0001), with [1-21-3] along [1-100], in 24.4 Å² and 54 atoms; the film is strained by −1.1% and −2.8% in the plane and +1.8% along its normal", "values": {"work_of_separation_J_per_m2": 5.82, "shortest_distance_across_A": 2.33, "contact_potential_eV": -1.08}, "standard_errors": {}, "definitions": {"work_of_separation_J_per_m2": "The energy to part the interface into two relaxed slabs, with the film still strained.", "shortest_distance_across_A": "The shortest distance between an atom of the substrate and one of the film.", "contact_potential_eV": "The film's work function less the substrate's, on the bare faces that join."}, "search": ["the learned potential PET-MAD, with D3's dispersion, relaxed 48 placings of 6 pairs of endings, and has a work of separation of 6.51 J/m² for this one", "MgB₂ ends, before relaxing and in one cell of its face, in B₂, Mg at 1.7 Å", "NbAu₂ ends, before relaxing and in one cell of its face, in Nb, Au at 1.3 Å, Au at 2.7 Å"], "other_endings": [], "bonding": "shortest distance across 2.33 Å (Nb–B, the film's atom first); contacts within 1.17 times their covalent radii and 0.7 Å of both atoms' shortest: Nb–B 49.1 per nm² at 2.33–2.49 Å", "structure": {"cell_A": [[0.0, 5.313, 0.0], [-4.601, -2.657, 0.0], [0.0, 0.0, 38.4]], "symbols": "Mg B B Mg B B Mg B B Mg B B Mg B B Mg B B Mg B B Mg B B Mg B B Mg B B Mg B B Mg B B Au Au Nb Au Au Nb Au Au Nb Au Au Nb Au Au Nb Au Au Nb", "substrate_atoms": 36, "positions_from_the_learned_potential_A": [[-3.07, 0.0, 6.87], [-3.07, 1.77, 8.52], [-1.53, 0.89, 8.52], [-3.07, 0.0, 10.26], [-3.07, 1.77, 11.95], [-1.53, 0.89, 11.95], [-3.07, 0.0, 13.69], [-3.07, 1.76, 15.39], [-1.53, 0.88, 15.39], [-3.07, -0.0, 17.12], [-3.07, 1.76, 18.85], [-1.54, 0.87, 18.85], [-4.6, -2.66, 6.87], [-0.0, 1.77, 8.52], [-3.07, 3.54, 8.52], [-0.0, 0.0, 10.26], [-4.6, -0.89, 11.95], [-3.07, -1.77, 11.95], [0.0, 0.0, 13.69], [-4.6, -0.89, 15.39], [-3.07, 3.54, 15.39], [-4.6, 2.65, 17.09], [-4.6, -0.89, 18.85], [-3.06, 3.54, 18.85], [-1.53, 2.66, 6.87], [-1.53, -0.88, 8.52], [-4.6, 0.89, 8.52], [-1.53, 2.66, 10.26], [-1.53, 4.43, 11.95], [-0.0, 3.54, 11.95], [-1.53, 2.66, 13.69], [-1.54, -0.89, 15.39], [-4.6, 0.88, 15.39], [-1.53, 2.66, 17.09], [-1.52, 4.41, 18.86], [-0.02, 3.54, 18.86], [-3.54, 2.94, 31.53], [-2.39, -0.38, 30.13], [-0.08, 0.95, 28.82], [-2.39, -0.38, 27.42], [-1.24, 1.61, 26.09], [-3.54, 0.29, 24.78], [-3.2, 3.08, 23.23], [-2.84, -0.14, 21.36], [-4.55, -2.62, 20.44], [-1.24, 1.61, 31.53], [-0.09, 3.6, 30.13], [-2.38, 2.28, 28.82], [-0.09, 3.6, 27.42], [-3.54, 2.94, 26.09], [-1.25, 4.28, 24.96], [-1.19, 1.24, 23.23], [-0.38, 3.76, 22.53], [-1.55, 2.59, 20.44]], "relaxed_positions_A": [[-3.07, 0.0, 6.87], [-3.07, 1.77, 8.52], [-1.53, 0.89, 8.52], [-3.07, 0.0, 10.26], [-3.07, 1.77, 11.95], [-1.53, 0.89, 11.95], [-3.07, 0.0, 13.69], [-3.09, 1.78, 15.45], [-1.54, 0.88, 15.46], [-3.09, 0.01, 17.24], [-3.11, 1.79, 19.0], [-1.57, 0.9, 18.99], [-4.6, -2.66, 6.87], [-0.0, 1.77, 8.52], [-3.07, 3.54, 8.52], [-0.0, 0.0, 10.26], [-4.6, -0.89, 11.95], [-3.07, -1.77, 11.95], [0.0, 0.0, 13.69], [-4.61, -0.87, 15.45], [-3.07, 3.55, 15.46], [-4.63, 2.67, 17.23], [-4.64, -0.85, 19.0], [-3.1, 3.57, 18.99], [-1.53, 2.66, 6.87], [-1.53, -0.88, 8.52], [-4.6, 0.89, 8.52], [-1.53, 2.66, 10.26], [-1.53, 4.43, 11.95], [0.0, 3.54, 11.95], [-1.53, 2.66, 13.69], [-1.56, -0.87, 15.46], [-4.6, 0.88, 15.46], [-1.56, 2.67, 17.23], [-1.55, 4.44, 19.02], [-0.06, 3.58, 19.03], [-3.25, 2.76, 31.7], [-2.1, -0.56, 30.3], [0.21, 0.77, 28.99], [-2.1, -0.56, 27.59], [-0.95, 1.43, 26.26], [-3.26, 0.11, 24.79], [-2.99, 2.86, 23.42], [-2.66, -0.23, 21.7], [-4.55, -2.53, 20.64], [-0.95, 1.44, 31.7], [0.21, 3.42, 30.3], [-2.09, 2.1, 28.99], [0.2, 3.42, 27.59], [-3.25, 2.76, 26.26], [-0.96, 4.09, 25.15], [-0.9, 1.15, 23.42], [-0.24, 3.68, 22.61], [-1.61, 2.55, 20.64]], "largest_force_eV_per_A": 0.072}, "notes_on_the_results": {"warnings": ["Alone, the slab of NbAu₂ has rearranged, moving an atom of Au by 1.9 Å. Its bare levels are that slab's, and the work is measured against it."]}, "run_times": ["structure search with the learned potential PET-MAD and D3 (54 atoms): 149 s on 16 vCPUs (AMD EPYC).", "r²SCAN+rVV10 relaxation of a slab in our DFT code, 3 runs (18 to 54 atoms): 43 to 221 s each on 16 vCPUs (AMD EPYC).", "r²SCAN+rVV10 single point of a slab in our DFT code, 3 runs (18 to 54 atoms): 18 to 79 s each on 16 vCPUs (AMD EPYC)."]}